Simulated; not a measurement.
{"formula": "La4Ni3O10", "space_group": "Cmce", "property": "Bader charges", "method": {"name": "r²SCAN+U (U = 2.4 eV on Ni), with Bader's analysis of the density", "program": "our DFT code", "known_error": "In our tests on over 100 crystals, our DFT code's and VASP's mean charges of an element differed by 0.01 e in the median, and by about 0.3 e at most, in perchlorates, where our DFT code's match a calculation with all the electrons."}, "notes": ["Sites are numbered by element in the order of the structure's list, and are given only where an element's atoms differ by 0.05 e or more.", "A Bader charge is not an oxidation state: in a salt it's usually smaller, and in an alloy it also counts how the atoms share the space.", "Our own script averages the atoms' charges, and gives any maximum of the density on a bond between two like atoms of a non-metal or metalloid to those atoms.", "Electrons between the atoms, as in an electride, count as an atom's unless the density has a maximum there.", "The remaining notes are on the crystal's structure and ground state.", "r²SCAN+U can choose the wrong magnetic order, or give one to a crystal that really has none."], "caution": "The crystal's structure or ground state is in some doubt; see the notes after the results.", "values": {"mean_charges_e": {"La": 2.13, "Ni": 1.39, "O": -1.27}, "charges_of_unlike_sites_e": {"La1": 2.16, "La2": 2.1, "Ni1": 1.44, "Ni2": 1.37, "O1": -1.22, "O2": -1.28, "O3": -1.26, "O4": -1.23, "O5": -1.37}, "mean_basin_volumes_Å3": {"La": 17.6, "Ni": 7.4, "O": 11.6}}, "structure": {"cell": {"a": 5.423, "b": 27.914, "c": 5.519}, "sites": [["La", "8f", 0, 0.0678, 0.4983], ["La", "8f", 0, 0.1989, 0.4891], ["Ni", "4a", 0, 0, 0], ["Ni", "8f", 0, 0.1388, 0.9979], ["O", "8e", 0.25, 0.0101, 0.25], ["O", "8e", 0.25, 0.1323, 0.25], ["O", "8e", 0.25, 0.3533, 0.25], ["O", "8f", 0, 0.0675, 0.9359], ["O", "8f", 0, 0.2165, 0.0443]], "relaxed_in": "r²SCAN+U (U = 2.4 eV on Ni)", "starting_structure": "a measured one from the Crystallography Open Database"}, "ground_state": {"method": "r²SCAN+U", "program": "our DFT code", "energy_above_hull_meV_per_atom": 0, "magnetic_order": "ferromagnetic", "kind_of_order_is_decided_in_this_method": false}, "notes_on_the_results": {"notes": ["The remaining notes are on the crystal's structure and ground state.", "The magnetic order is undecided, since the lowest states are too close to rank with confidence.", "The crystal comes out as a metal with its U, which suits insulators: a U favours moments, and an order of charges or orbitals that would open a gap can be missed."]}, "run_times": {"this_property": ["Our DFT code, r²SCAN+U single point with Bader charges (34 atoms, 240 k-points, spin-polarised): 3.2 min on 16 vCPUs (AMD EPYC)."]}}